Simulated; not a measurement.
{"formula": "Cu2Cd", "space_group": "P6_3/mmc", "property": "relaxed structure and formation energy", "method": {"name": "r²SCAN", "program": "dft", "known_error": "On alloys and other crystals with few anions or none in our tests, it missed measured formation enthalpies by 0.05 eV per atom and volumes by 1.5% on average. Its competing phases and elements may have used one too. Put on one zero, their energies agreed within 0.13 meV per atom in nine of ten, but about one magnetic run in fifty ended in another state."}, "notes": ["A learned potential took the relaxation's first steps, and DFT finished it. No distortion of lower symmetry was looked for, except any that an order of spins or orbitals brings, so the crystal may be unstable against one.", "The hull is built from a list of measured and predicted phases of these elements, in the same method. Most of those were relaxed by a learned potential and then loosely by DFT, which in a few left the potential's cell as it was.", "In our tests the cohesive energies of 22 transition metals missed by 0.4 eV per atom on average, and a compound carries its elements' errors in proportion.", "The states at the Fermi level are averaged over about 0.1 eV.", "A label such as Cu1 counts that element's sites, in the structure's order.", "The formation energy is relative to fcc Cu and hcp Cd.", "The relaxed crystal is itself among the listed phases, one from the Materials Project."], "structure": {"cell": {"a": 4.973, "c": 8.003}, "sites": [["Cu", "2a", 0, 0, 0], ["Cu", "6h", 0.1686, 0.3372, 0.25], ["Cd", "4f", "1/3", "2/3", 0.5616]], "relaxed_in": "r²SCAN", "before_relaxation": {"source": "a calculated one from the Materials Project", "space_group": "P6_3/mmc", "cell": {"a": 5.01, "c": 7.916}, "sites": [["Cu", "2a", 0, 0, 0], ["Cu", "6h", 0.169, 0.338, 0.25], ["Cd", "4f", "1/3", "2/3", 0.5611]]}}, "values": {"formation_energy_eV_per_atom": 0.002, "energy_above_hull_meV_per_atom": 10, "cohesive_energy_eV_per_atom": 2.95, "band_gap_eV": 0.0, "states_at_fermi_level_per_eV_per_atom": 0.33, "unenhanced_sommerfeld_coefficient_mJ_per_K2_per_mol_of_atoms": 0.79, "density_g_per_cm3": 9.28, "volume_Å3_per_atom": 14.29, "magnetic_order": "none", "dimensions_of_bonding": 3, "is_polar": false, "nearest_neighbours_Å": {"Cu–Cu": 2.46, "Cu–Cd": 2.87}, "neighbours": {"Cu1": "6 Cu at 2.47 Å and 6 Cd at 2.91 Å [icosahedron]", "Cu2": "6 Cu (2 at 2.46, 2 at 2.47 and 2 at 2.52 Å) and 6 Cd (2 at 2.87 and 4 at 2.91 Å) [icosahedron]", "Cd": "12 Cu (3 at 2.87 and 9 at 2.91 Å) and 4 Cd (1 at 3.02 and 3 at 3.04 Å)"}, "lowest_mixture_of_other_formulas": [{"formula": "CuCd", "space_group": "Fd-3m", "share_of_atoms": 0.667, "formation_energy_eV_per_atom": -0.013, "structure_is_by_analogy": true}, {"formula": "Cu", "share_of_atoms": 0.333}], "energy_above_that_mixture_meV_per_atom": 10}, "measured": ["Measured on CdCu2 (MgZn2 type (C14), P63/mmc): formation enthalpy -6.4 kJ/mol (298 K)."], "notes_on_the_results": {"notes": ["No lower state came from starting with parallel spins."]}, "run_times": {"relaxation_and_ground_state": ["r²SCAN single point, 5 runs (12 atoms): from 7 s (245 k-points, light settings) to 42 s (700 k-points) on 4 vCPUs, summing to 1.8 min.", "r²SCAN relaxation (12 atoms, 320 k-points, 6 steps): 39 s on 4 vCPUs (AMD EPYC 7R43).", "r²SCAN relaxation (12 atoms, 700 k-points, 5 steps): 17 s on 16 vCPUs (AMD EPYC).", "r²SCAN single point with band energies (12 atoms, 320 k-points, bands at 125 k-points): 29 s on 4 vCPUs (Intel Xeon Platinum 8488C).", "Together these used 16 vCPU-minutes."]}}